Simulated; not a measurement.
{"formula": "Ta5W11", "space_group": "Pm", "property": "plasma frequency and Fermi velocity", "method": {"name": "r²SCAN", "program": "The DFT code and BoltzTraP2 26.3.1", "known_error": "In our tests on 28 metals, its plasma frequencies missed the measured ones by 13% in the median and were mostly too high, most of all in the magnets Fe and FeSn, at 1.7 and 2.6 times the measured."}, "notes": ["BoltzTraP2 interpolated the bands from 1616 irreducible k-points. The sums over the Fermi surface are at 300 K, without spin–orbit coupling. The plasma frequency is Drude's, unscreened. All electrons are taken to have one mean free path λ, which isn't calculated. Correlations that make electrons heavier are left out."], "values": {"plasma_frequency_eV": 6.34, "rms_fermi_velocity_1e5_m_per_s": 8.37, "resistivity_times_mean_free_path_1e-16_ohm_m2": 10.9, "lowest_plasma_frequency_eV": 6.29, "highest_plasma_frequency_eV": 6.39, "resistivity_times_mean_free_path_along_best_axis_1e-16_ohm_m2": 10.8, "resistivity_times_mean_free_path_along_worst_axis_1e-16_ohm_m2": 11.1}, "structure": {"cell": {"a": 6.409, "b": 6.396, "c": 6.409, "beta": 90.05}, "sites": [["Ta", "1a", 0, 0, 0], ["Ta", "1a", 0.0006, 0, 0.4942], ["Ta", "1b", 0.4932, 0.5, 0.001], ["Ta", "2c", 0.7455, 0.2514, 0.7461], ["W", "1a", 0.4951, 0, 0.495], ["W", "1a", 0.4949, 0, 0.9997], ["W", "1b", 0.494, 0.5, 0.4952], ["W", "1b", 0.999, 0.5, 0.495], ["W", "1b", 0.9986, 0.5, 0.9997], ["W", "2c", 0.2482, 0.2512, 0.7466], ["W", "2c", 0.2486, 0.2514, 0.2492], ["W", "2c", 0.746, 0.2512, 0.2486]], "relaxed_in": "r²SCAN", "starting_structure": "a calculated one from the Alexandria database"}, "ground_state": {"method": "r²SCAN", "program": "dft", "energy_above_hull_meV_per_atom": 26, "magnetic_order": "none"}, "notes_on_the_results": {"notes": ["The plasma frequency is 6.39 eV along b, 6.36 along [10−1] and 6.29 along [101], with a root mean square of 6.34. On their own k-mesh, these sums have 0.36 states per eV and atom at the Fermi level.", "The resistivity times λ is 10.8 × 10⁻¹⁶ Ω m² along b, 10.9 at 8° from [10−1] and 11.1 at 8° from [101], with a harmonic mean of 10.9."]}, "run_times": {"this_property": ["r²SCAN single point with band energies, 8 runs (16 atoms, 180 k-points): from 27 s (bands at 78 k-points) to 2.0 min (bands at 808 k-points) on 16 vCPUs, summing to 8.7 min.", "BoltzTraP2, band interpolation and Boltzmann transport, 4 runs (16 atoms, 15 bands): from 9 s (78 irreducible k-points) to 19 s (1,616 irreducible k-points) on 4 vCPUs (AMD EPYC), summing to 48 s.", "Together these used 2.4 vCPU-hours."]}}